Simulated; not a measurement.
{"formula": "Ti4GeSi3", "space_group": "P2_1/m", "property": "core-level shift in X-ray photoemission", "of": {"line": "Ti 2p", "reference": "titanium, in space group 194"}, "method": {"name": "r²SCAN without spin–orbit coupling, with a core electron lifted to the Fermi level on one atom in a supercell of 64 atoms, and the valence electrons relaxed (ΔSCF). Our own script subtracts the reference crystal's result", "program": "VASP 6.6.1", "known_error": "In our tests on 43 lines of metals it missed the measured shifts by 0.3 eV on average, and Pd's and Pt's in intermetallics were about 0.6 too high."}, "notes": ["The sites of Ti are numbered as the structure lists them, and a value without a site is the mean over its atoms.", "A positive shift is a higher binding energy than the reference's. The initial-state part is from the level's depth in the ground state, and the screening part is positive where the hole is screened less well than in the reference. Satellites, vibrations and surfaces are left out.", "The level's depth is from the crystal's own cell, and the screening part from two runs of the supercell with the same settings, with the hole and without. There the hole's atom is a species of its own, and the others may have softer PAW files.", "The reference was calculated at its measured structure."], "values": {"binding_energy_from_the_fermi_level_eV": 453.97, "binding_energy_shift_eV": 0.17, "initial_state_part_eV": 0.1, "screening_part_eV": 0.07, "binding_energy_from_the_fermi_level_by_site_eV": {"Ti1": 453.96, "Ti2": 453.97, "Ti3": 453.97, "Ti4": 453.98}, "binding_energy_shift_by_site_eV": {"Ti1": 0.16, "Ti2": 0.17, "Ti3": 0.17, "Ti4": 0.18}, "initial_state_part_by_site_eV": {"Ti1": 0.09, "Ti2": 0.09, "Ti3": 0.09, "Ti4": 0.11}, "screening_part_by_site_eV": {"Ti1": 0.07, "Ti2": 0.08, "Ti3": 0.07, "Ti4": 0.07}, "counted_from": "the Fermi level", "reference_counted_from": "the Fermi level"}, "structure": {"cell": {"a": 5.018, "b": 3.649, "c": 13.133, "beta": 90.07}, "sites": [["Ti", "2e", 0.1252, 0.25, 0.0842], ["Ti", "2e", 0.1288, 0.25, 0.5871], ["Ti", "2e", 0.3662, 0.25, 0.8399], ["Ti", "2e", 0.3715, 0.25, 0.3413], ["Ge", "2e", 0.847, 0.25, 0.7737], ["Si", "2e", 0.6423, 0.25, 0.0223], ["Si", "2e", 0.6446, 0.25, 0.5214], ["Si", "2e", 0.8465, 0.25, 0.2735]], "relaxed_in": "r²SCAN", "starting_structure": "an ordered model of a disordered alloy, made by putting other elements into a structure from the Materials Project or the Crystallography Open Database and relaxing it with the learned potential PET-OMat"}, "ground_state": {"method": "r²SCAN", "program": "our DFT code", "energy_above_hull_meV_per_atom": 14, "magnetic_order": "none"}, "run_times": {"this_property": ["VASP, r²SCAN ground state with its core levels, 2 runs: 37 s (2 atoms, 6,776 k-points) and 9.2 min (16 atoms, 360 k-points) on 16 vCPUs (AMD EPYC).", "VASP, r²SCAN ΔSCF core-level binding energy from a ground state and a core-hole run, 5 runs: from 8.3 min (36 atoms, 4×4×4 k-mesh) to 20 min (64 atoms, 30 k-points) on 16 vCPUs (AMD EPYC), summing to 74 min.", "Together these used 22 vCPU-hours.", "Its runs, timed or not, include those on its reference."]}}